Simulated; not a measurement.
{"film": "amorphous InGaZnO₄ of low density (5.53 g/cm³)", "defect": "an oxygen vacancy", "method": "Plane-wave PAW DFT in VASP 6.6.1, with the potentials In_d, Ga_d_GW, Zn, O and H, at 450 eV, in a periodic amorphous cell of about 72 metal atoms, made self-consistent at the one k-point (¼, ¼, ¼). Each run begins with a rough one in PBEsol, which in a charged cell gives a BRMIX warning, as it starts from neutral atoms. Every run is a single point at a structure that r²SCAN relaxed in our DFT code, in a cell that a learned potential had quenched. A defect's structure is a minimum from a search about one site. It needn't be the lowest there, nor its charge the stable one. The cell has one defect for about 100 O, and a uniform background cancels any charge. Its O are matched to the perfect film's by the least movement, which also names any vacant site, and a distance from the defect is from the nearest of that site and its H. r²SCAN and LAK are meta-GGAs, and HSE06 is a screened hybrid. A quadrupole coupling, as NMR sees it, is C_Q = eQV_zz/h, where V_zz is the largest principal value in size of the electric field gradient at the nucleus, with the atoms at rest and no spin. η is that tensor's asymmetry, from 0 to 1, and near 1 the sign of C_Q means little. Q is 2.85783 for ²H, −25.58 for ¹⁷O, 772 for ¹¹⁵In, 107 for ⁷¹Ga and 122 for ⁶⁷Zn, in mb (Pyykkö, Mol. Phys. 116, 1328, 2018), the last good to 8%. The cores are frozen, so their polarisation is left out. The atoms described are any H, any hydroxyl's O, the nearest metal to any H on metal and, where electrons are trapped, the nearby metal or pair of metals whose spheres gain most s electrons in r²SCAN. Beside an H, those must also match the metals that hold the electrons in our DFT code. If that leaves no O or no metal, the most changed one is added, which is that within 4 Å whose 1s level the defect moves most, up or down. In, Ga and Zn count as bonded to O within 2.65, 2.35 and 2.5 Å, and to H within 2.45, 2.2 and 2.25, and H to O within 1.3.", "film's_making": "The film is modelled by 8 cubic, periodic and stoichiometric cells of 168 atoms, with no surface and no hydrogen of their own. A learned potential cooled each from a melt, at 10 K/ps from 1,900 to 700 K, in a swollen box that it then released, which left it less dense, with wider voids. r²SCAN relaxed the cells to zero pressure, though a cube keeps a shear stress of about 1 GPa, and aged them: it put a vacancy (neutral, and +2) or a proton at each O, or a hydride beside each metal atom, relaxed, undid that and relaxed again, and kept any form that was over 0.04 eV lower with no O–O or metal–metal bond. A wider search can still find lower ones. A sputtered or ALD film isn't made so, and its structure may differ.", "known_errors": "Against PySCF's r²SCAN with all electrons in 11 small molecules, the gradients at In, Ga and Zn were on average 10 to 12% too small with the usual potentials, and 2 to 4% with semicore ones, which free the next s and p shells. With either they were about 4% too small at O, and 3% too large at H. In four cells of amorphous InGaZnO₄, semicore potentials raised In's by 10%, Ga's by 9% and Zn's by 4%. No value here is corrected for that. In five defects' cells with the usual potentials, a cutoff of 600 eV or four k-points moved an element's in r²SCAN by under 1% on average. No larger cell was tried, and no second code has repeated a film.", "lab_check": "Against seven measured couplings of Zn, Ga and O in crystalline oxides and hydroxides, r²SCAN's median miss was 20%, which misses our bar of 15%, LAK's 20% and HSE06's 18%. r²SCAN's were 20 to 26% too small at three Ga, 43% at the one Zn, and up to 17% too large at three O. With semicore potentials, which we tried afterwards, its median miss was 18%. We found none at In or H, or in a film.", "series": "Quadrupole couplings: oxygen vacancies in amorphous InGaZnO₄ of low density (5.53 g/cm³)", "cell": {"name": "cell 4, site 141", "atoms_with_no_defect": "In24 Ga24 Zn24 O96", "side_Å": 13.16, "film's_density_g/cm³": 5.53}, "charge": "0", "metals_about_the_vacant_site_in_the_perfect_film": "InGaZn", "atoms_within_4_Å_of_the_defect_or_described_below,_by_their_numbers_in_this_cell,_xyz_in_Å": "the vacant site: 0.00 0.00 0.00; Zn 52: 1.37 0.28 0.34; Ga 26: -0.47 0.88 -1.36; In 7: -1.06 -1.21 1.06; O 119: -0.90 2.46 -0.52; O 84: -1.31 0.54 2.31; Zn 49: -0.95 2.28 1.34; O 118: 0.87 0.73 -2.68; O 115: 0.42 -2.74 0.93; O 140: 2.63 -0.83 1.25; O 104: 2.43 1.86 -0.03; O 89: -1.94 0.60 -2.44; O 159: -2.84 -1.43 0.06; O 106: 0.48 -2.73 -1.93; Zn 55: 1.25 -1.17 -2.98; O 98: 0.80 2.41 2.34; Zn 48: 0.39 0.72 3.41; O 144: 0.58 -1.15 3.44; Ga 41: 1.25 -3.57 -0.48; In 10: 1.90 -2.40 2.45; In 11: -3.65 -0.15 -1.58; Zn 66: 1.84 3.40 1.02", "nuclei": [{"nucleus": "¹⁷O of atom 98", "is": "the most changed O within 4 Å", "neighbours_(and_how_many_O_each_metal_has)": "Zn at 1.95 Å (4 O), Zn at 1.95 Å (4 O), Zn at 2.02 Å (4 O), Zn at 2.04 Å (4 O)", "from_the_defect_Å": 3.45, "in_the_perfect_film": "Zn at 2.00 Å (4 O), Zn at 2.00 Å (4 O), Zn at 2.06 Å (4 O), Zn at 2.15 Å (4 O), Zn at 2.31 Å (4 O)", "moved_from_there_Å": 0.23, "in_the_perfect_film_in_r²SCAN": {"C_Q_MHz": 2.78, "η": 0.5}, "C_Q_MHz": {"r²SCAN": 3.2, "LAK": 3.0, "HSE06": 3.31}, "η": {"r²SCAN": 0.49, "LAK": 0.51, "HSE06": 0.47}}, {"nucleus": "⁶⁷Zn of atom 52", "is": "a metal with a share of the trapped electrons", "neighbours": "O at 1.90 and 1.94 Å; nearest metal Ga at 2.57 Å", "from_the_defect_Å": 1.44, "in_the_perfect_film": "O at 1.89, 1.91, 1.93 and 2.31 Å; nearest metal Zn at 2.94 Å", "moved_from_there_Å": 0.62, "s_electrons_gained_in_r²SCAN": 0.09, "in_the_perfect_film_in_r²SCAN": {"C_Q_MHz": 37.4, "η": 0.09}, "C_Q_MHz": {"r²SCAN": 45.9, "LAK": 46.9, "HSE06": 46.8}, "η": {"r²SCAN": 0.14, "LAK": 0.14, "HSE06": 0.15}}, {"nucleus": "⁷¹Ga of atom 26", "is": "a metal with a share of the trapped electrons", "neighbours": "O at 1.84, 1.85 and 1.89 Å; nearest metal Zn at 2.57 Å", "from_the_defect_Å": 1.68, "in_the_perfect_film": "O at 1.83, 1.83, 1.85 and 1.86 Å; nearest metal Zn at 2.99 Å", "moved_from_there_Å": 0.18, "s_electrons_gained_in_r²SCAN": 0.06, "in_the_perfect_film_in_r²SCAN": {"C_Q_MHz": 18.1, "η": 0.44}, "C_Q_MHz": {"r²SCAN": 21.1, "LAK": 20.7, "HSE06": 21.6}, "η": {"r²SCAN": 0.28, "LAK": 0.28, "HSE06": 0.28}}], "other_atoms_within_4_Å": {"columns": "the atom (and its neighbours), its distance from the defect in Å, C_Q in MHz in the perfect film in r²SCAN, the same here in r²SCAN, LAK and HSE06, and η here in r²SCAN", "rows": ["In 7 (4 O, was 5 O) 1.93 125 -147 -144 -153 0.77", "O 119 (GaZn2) 2.67 5.38 5.47 5.10 5.63 0.37", "O 84 (InGaZn2) 2.71 -1.99 -2.98 -2.79 -3.11 0.49", "Zn 49 (4 O) 2.80 -26.4 -24.7 -24.9 -25.9 0.84", "O 118 (Ga2Zn) 2.91 5.59 5.70 5.46 5.84 0.32", "O 115 (In2Ga) 2.93 5.87 5.73 5.36 5.95 0.71", "O 140 (InGaZn) 3.03 4.35 4.19 3.81 4.36 0.78", "O 104 (GaZn2) 3.06 3.97 4.63 4.23 4.80 0.54", "O 89 (InGaZn) 3.17 6.22 6.08 5.71 6.31 0.06", "O 159 (In3) 3.18 3.65 4.05 3.79 4.26 0.59", "O 106 (InGaZn) 3.38 5.36 5.24 4.93 5.43 0.69", "Zn 55 (4 O) 3.43 21.6 21.2 21.6 -21.8 0.99", "Zn 48 (4 O) 3.51 33.8 33.8 34.4 34.1 0.41", "O 144 (InGaZn) 3.68 3.69 4.10 3.82 4.26 0.75", "Ga 41 (4 O) 3.81 20.5 19.3 19.4 20.1 0.50", "In 10 (5 O) 3.92 -267 249 245 263 0.91", "In 11 (5 O) 3.98 -242 -255 -251 -271 0.41", "Zn 66 (4 O) 4.00 19.1 23.3 23.9 23.7 0.46"]}, "run_times": ["r²SCAN ground state, with core levels and field gradients, in VASP, 2 runs (167 to 168 atoms): 605 to 845 s each on 16 vCPUs (AMD EPYC).", "LAK ground state, with core levels and field gradients, in VASP (167 atoms): 794 s on 16 vCPUs (AMD EPYC).", "HSE06 ground state, with core levels and field gradients, in VASP (167 atoms): 3,718 s on 16 vCPUs (AMD EPYC)."]}